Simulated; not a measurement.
{"formula": "Rb2N2F", "space_group": "C2/m", "property": "band gap", "method": {"name": "HSE06, without phonons or spin–orbit coupling", "program": "dft", "known_error": "We have no test on such magnets, and in our tests on 44 magnetic insulators of 3d metals HSE06 missed the measured gap by 0.7 eV on average."}, "notes": ["Whether the gap is direct is judged in the zone of the magnetic cell, which is twice as large as the crystal's primitive cell and folds its bands.", "The remaining notes are on the crystal's structure and ground state.", "r²SCAN can choose the wrong magnetic order, or give one to a crystal that really has none."], "caution": "The crystal's structure or ground state is in some doubt; see the notes after the results.", "structure": {"cell": {"a": 7.4, "b": 4.063, "c": 7.895, "beta": 112.97}, "sites": [["Rb", "4i", 0.2474, 0, 0.7869], ["N", "4i", 0.4509, 0, 0.5427], ["F", "2a", 0, 0, 0]], "relaxed_in": "r²SCAN", "starting_structure": "a calculated one from the Alexandria database"}, "values": {"band_gap_eV": 1.32, "gap_type": "indirect", "least_direct_gap_eV": 1.64, "sizes_of_the_largest_moments_within_atomic_spheres_μB": {"N": 0.14}}, "ground_state": {"method": "r²SCAN", "program": "dft", "energy_above_hull_meV_per_atom": 27, "band_gap_eV": 0.24, "magnetic_order": "antiferromagnetic"}, "notes_on_the_results": {"notes": ["The remaining notes are on the crystal's structure and ground state.", "In its magnetic order, a distortion strains the crystal by up to 0.6%, which is averaged out in the structure that is given."]}, "run_times": {"this_property": ["HSE06 single point with band energies, 2 runs (10 atoms, 40 k-points, spin-polarised): 34 s (bands at 14 k-points) and 44 s (bands at 7 k-points) on 16 vCPUs (Intel Xeon)."]}}